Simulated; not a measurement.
{"formula": "Mg2Pt4Ga3", "space_group": "Cmce", "property": "electric field gradients and quadrupole couplings", "method": {"name": "r²SCAN", "program": "dft", "known_error": "These runs use's own PAW data, which differ from the ground state's."}, "notes": ["The gradients are for atoms at rest. Vzz is the tensor's principal value of largest size. A coupling is the size of eQVzz/h, for the isotope's tabulated quadrupole moment Q (Stone, IAEA, INDC(NDS)-0833, 2021). A site's number counts its element's sites in the structure's order.", "Spin–orbit coupling is left out, which can move the gradients at and beside Pt. In our tests it moved some heavy elements' by next to nothing, and Bi's in Bi₂Se₃ by over half."], "caution": "Some of these results are doubtful; see the notes after them.", "structure": {"cell": {"a": 5.567, "b": 14.95, "c": 7.148}, "sites": [["Mg", "8f", 0, 0.0943, 0.4046], ["Pt", "8e", 0.25, 0.4351, 0.25], ["Pt", "8f", 0, 0.1731, 0.0343], ["Ga", "4a", 0, 0, 0], ["Ga", "8e", 0.25, 0.2646, 0.25]], "relaxed_in": "r²SCAN", "starting_structure": "a calculated one from the Alexandria database"}, "values": {"sites": {"Mg": {"Vzz_1e21_V_per_m2": -0.99, "asymmetry": 0.82, "isotope": "25Mg", "quadrupole_coupling_size_MHz": 4.78, "highest_NQR_line_MHz": 1.3}, "Pt1": {"Vzz_1e21_V_per_m2": -21.4, "asymmetry": 0.25, "Vzz_axis": "at 46° to its shortest bond (to Ga)"}, "Pt2": {"Vzz_1e21_V_per_m2": -19.2, "asymmetry": 0.65, "Vzz_axis": "at 34° to its shortest bond (to Ga)"}, "Ga1": {"Vzz_1e21_V_per_m2": -9.48, "asymmetry": 0.61, "isotope": "69Ga", "quadrupole_coupling_size_MHz": 39.2, "highest_NQR_line_MHz": 20.8}, "Ga2": {"Vzz_1e21_V_per_m2": 5.81, "asymmetry": 0.51, "isotope": "69Ga", "quadrupole_coupling_size_MHz": 24.0, "highest_NQR_line_MHz": 12.5}}}, "ground_state": {"method": "r²SCAN", "program": "dft", "energy_above_hull_meV_per_atom": 21, "magnetic_order": "none"}, "notes_on_the_results": {"notes": ["By Löwdin's projections in the DFT code, Pt1's d orbitals hold 9.17 electrons, and dxy + dx²−y² − (dxz + dyz)/2 − dz² is +0.09, with z along the axis of Vzz; Pt2's d orbitals hold 9.14 electrons, and dxy + dx²−y² − (dxz + dyz)/2 − dz² is +0.13, with z along the axis of Vzz. These counts move charge from anions to cations, so they compare only between sites with like neighbours, and to about 0.03 electron. A positive imbalance makes Vzz more positive, but uneven p orbitals, which aren't counted, often outweigh it.", "The gradient at Pt1 and Pt2 is what is left of large parts that cancel.", "At Mg, Ga1 and Ga2, a coarser mesh of k-points may change the gradient by up to a quarter, or by 0.04 × 10²¹ V/m² where it is small.", "We haven't compared a gradient at Pt1 and Pt2 with measurement, so the known error doesn't cover it.", "Where the asymmetry is near 1, Vzz's sign and axis say little."]}, "run_times": {"this_property": ["r²SCAN single point with electric field gradients (18 atoms, 648 k-points): 4.0 min on 4 vCPUs (Intel Xeon).", "r²SCAN single point with electric field gradients on a coarser k-mesh as a check (18 atoms, 320 k-points): 46 s on 4 vCPUs (Intel Xeon).", "r²SCAN single point (18 atoms, 320 k-points): 28 s on 16 vCPUs (AMD EPYC).", "Together these used 27 vCPU-minutes."]}}